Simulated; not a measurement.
{"formula": "Sr2Ni4GeSb3", "space_group": "P-4m2", "property": "plasma frequency and Fermi velocity", "method": {"name": "r²SCAN", "program": "The DFT code and BoltzTraP2 26.3.1", "known_error": "In our tests on 28 metals, its plasma frequencies missed the measured ones by 13% in the median and were mostly too high, most of all in the magnets Fe and FeSn, at 1.7 and 2.6 times the measured."}, "notes": ["BoltzTraP2 interpolated the bands from 660 irreducible k-points. The sums over the Fermi surface are at 300 K, without spin–orbit coupling. The plasma frequency is Drude's, unscreened. All electrons are taken to have one mean free path λ, which isn't calculated. Correlations that make electrons heavier are left out."], "values": {"plasma_frequency_eV": 4.28, "rms_fermi_velocity_1e5_m_per_s": 5.07, "resistivity_times_mean_free_path_1e-16_ohm_m2": 14.1, "lowest_plasma_frequency_eV": 3.02, "highest_plasma_frequency_eV": 4.79, "resistivity_times_mean_free_path_along_best_axis_1e-16_ohm_m2": 11.5, "resistivity_times_mean_free_path_along_worst_axis_1e-16_ohm_m2": 26.2}, "structure": {"cell": {"a": 4.4, "c": 10.196}, "sites": [["Sr", "2g", 0, 0.5, 0.25], ["Ni", "1a", 0, 0, 0], ["Ni", "1b", 0.5, 0.5, 0], ["Ni", "2g", 0, 0.5, 0.6176], ["Ge", "1c", 0.5, 0.5, 0.5], ["Sb", "1d", 0, 0, 0.5], ["Sb", "2g", 0, 0.5, 0.872]], "relaxed_in": "r²SCAN", "starting_structure": "a calculated one from the Alexandria database"}, "ground_state": {"method": "r²SCAN", "program": "dft", "energy_above_hull_meV_per_atom": 57, "magnetic_order": "none"}, "notes_on_the_results": {"notes": ["The plasma frequency is 4.79 eV in the ab plane and 3.02 along c, with a root mean square of 4.28. On their own k-mesh, these sums have 0.54 states per eV and atom at the Fermi level.", "The resistivity times λ is 11.5 × 10⁻¹⁶ Ω m² in the ab plane and 26.2 along c, with a harmonic mean of 14.1."]}, "run_times": {"this_property": ["r²SCAN single point with band energies (10 atoms, 256 k-points, bands at 50 k-points): 30 s on 4 vCPUs (AMD EPYC).", "r²SCAN single point with band energies, 6 runs (10 atoms, 256 k-points): from 17 s (bands at 115 k-points) to 38 s (bands at 320 k-points) on 16 vCPUs (AMD EPYC), summing to 2.9 min.", "BoltzTraP2, band interpolation and Boltzmann transport, 4 runs (10 atoms, 6 bands): from 3 s (50 irreducible k-points) to 7 s (660 irreducible k-points) on 4 vCPUs (Intel Xeon), summing to 19 s.", "Together these used 49 vCPU-minutes."]}}